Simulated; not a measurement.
{"formula": "Sr3N2", "space_group": "R-3c", "property": "relaxed structure and formation energy", "method": {"name": "r²SCAN", "program": "dft", "known_error": "On compounds other than oxides and halides in our tests, it missed measured formation enthalpies by 0.06 eV per atom and volumes by 1.6% on average. Its competing phases and elements may have used any of our builds. Put on one zero, their energies agreed within 0.13 meV per atom in nine of ten, but about one magnetic run in fifty ended in another state."}, "notes": ["A learned potential took the relaxation's first steps, and DFT finished it. No distortion of lower symmetry was looked for, except any that an order of spins or orbitals brings, so the crystal may be unstable against one.", "The hull is built from a list of measured and predicted phases of these elements, in the same method. Most of those were relaxed by a learned potential and then loosely by DFT, which in a few left the potential's cell as it was.", "The formation energy is relative to fcc Sr (ferromagnetic in r²SCAN, unlike the real metal; the moments lower that metal by about 8 meV per Sr atom) and N₂ molecules."], "caution": "Some of these results are doubtful; see the notes after them.", "values": {"formation_energy_eV_per_atom": -0.645, "energy_above_hull_meV_per_atom": 37, "cohesive_energy_eV_per_atom": 3.64, "band_gap_eV": 0.57, "gap_is_direct": false, "least_direct_gap_eV": 0.68, "density_g_per_cm3": 4.29, "volume_Å3_per_atom": 22.53, "magnetic_order": "none", "dimensions_of_bonding": 3, "is_polar": false, "nearest_neighbours_Å": {"Sr–N": 2.58}, "neighbours": {"Sr": "4 N (2 at 2.58 and 2 at 2.71 Å) [SrN₄, with angles of 86, 95, 118 and 132°]", "N": "6 Sr (3 at 2.58 and 3 at 2.71 Å)"}, "shortest_distances_of_other_pairs_Å": {"Sr–Sr": 3.43}, "lowest_mixture_of_other_formulas": [{"formula": "Sr2N", "space_group": "R-3m", "share_of_atoms": 0.6, "formation_energy_eV_per_atom": -0.683, "structure_is_from": "the Materials Project"}, {"formula": "SrN", "space_group": "C2/m", "share_of_atoms": 0.4, "formation_energy_eV_per_atom": -0.679, "structure_is_from": "the Materials Project"}], "energy_above_that_mixture_meV_per_atom": 37}, "measured": ["Measured on Sr3N2 (phase not stated): formation enthalpy -382 kJ/mol, or -0.792 eV/atom (298 K).", "Measured on Sr3N2 (phase not stated): formation enthalpy -0.817 eV/atom (298 K).", "Measured on Sr3N2 (phase not stated): formation enthalpy -394 kJ/mol (298 K)."], "structure": {"cell": {"a": 6.627, "c": 17.766}, "sites": [["Sr", "18e", 0.299, 0, 0.25], ["N", "12c", 0, 0, 0.1461]], "relaxed_in": "r²SCAN", "before_relaxation": {"source": "a calculated one from the Alexandria database", "space_group": "R-3c", "cell": {"a": 6.664, "c": 17.953}, "sites": [["Sr", "18e", 0.3005, 0, 0.25], ["N", "12c", 0, 0, 0.1469]]}}, "notes_on_the_results": {"notes": ["With a gap as narrow as this crystal's, r²SCAN can put the wrong valley lowest, as it does in Ge.", "Through its 4 N, Sr shares edges with 4 Sr, and corners with 12 Sr (Sr–N–Sr 91 to 162°).", "Another structure of this formula, one from the Materials Project in space group Ia-3, lies 17 meV per atom below the crystal. That structure has a formation energy of −0.661 eV per atom and 23.0 Å³ per atom, and is listed with 40 atoms in its primitive cell. On its own mesh of k-points, that structure's gap is 0.7 eV in r²SCAN (a full calculation, which looks between those k-points, may find it up to 1 eV narrower, or closed).", "The relaxed crystal is itself among the listed phases, one built by analogy with a form of Ca₃N₂.", "No moments survive from a start with parallel spins.", "The band gap is indirect, from the zone-boundary point k = (0, 0.5, 1) to Γ. The least direct gap lies at Γ. Here k is in the reciprocal axes of the conventional cell.", "At its size, the gap in r²SCAN is typically 20 to 40% too narrow, by our tests, and can be under half the real one."]}, "run_times": {"relaxation_and_ground_state": ["The learned potential PET-MAD, first guess at the structure, which DFT may not use (10 atoms): 17 s on 4 vCPUs (AMD EPYC).", "r²SCAN single point, 2 runs (10 atoms): 7 s (50 k-points, spin-polarised) and 7 s (6×6×6 k-mesh) on 4 vCPUs (AMD EPYC).", "r²SCAN relaxation (10 atoms, 108 k-points, 4 steps): 12 s on 4 vCPUs (AMD EPYC).", "r²SCAN single point with band energies, 2 runs (10 atoms, 100 k-points): 7 s (bands at 8 k-points) and 12 s (bands at 65 k-points) on 4 vCPUs (AMD EPYC).", "Together these used 4.1 vCPU-minutes."]}}